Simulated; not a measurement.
{"formula": "HoPtAl", "space_group": "Pnma", "property": "surface energy and work function", "of": {"face": "(0 0 1)", "termination": "Ho, with Pt at 0.49 Å beneath it as cut"}, "method": {"name": "r²SCAN on a slab", "program": "our DFT code", "known_error": "In our r²SCAN tests, work functions were 0.2 eV too low on average and up to 0.7 (37 faces of 16 crystals), and five elements' mean surface energies within 21% of measurement; compounds' are untested."}, "notes": ["The surface stress is rough: in our test on one face of a metal, it went from 0.8 to 1.9 N/m with the mesh and the thickness.", "The cut breaks 20.0 Ho–Al (3.05 to 3.18 Å), 13.3 Ho–Pt (3.01 Å), 6.7 Ho–Ho (3.58 Å) and 6.7 Pt–Al (2.61 Å) bonds per nm², for the two new faces together.", "The slab is bare and stoichiometric. A learned potential (PET-OMat) chose its cut and starting positions, from which r²SCAN relaxed it. A reconstruction may have been missed, and no other thickness was tried.", "The values leave out spin–orbit coupling.", "The remaining notes are on the crystal's structure and ground state.", "Ho is calculated as trivalent, with its 4f electrons held in the core, so their moment and levels are left out. Its PAW file is pslibrary's, regenerated with an added f projector that was set by agreement with VASP.", "The ground state's values with spin–orbit coupling are our DFT code's without it, plus the changes that VASP finds in r²SCAN, since our DFT code can't add it with our PAW files that hold 4f electrons in the core."], "caution": "The crystal's structure or ground state is in some doubt; see the notes after the results.", "values": {"surface_energy_J_per_m2": 1.62, "work_function_eV": 3.3, "tensile_surface_stress_averaged_over_directions_N_per_m": 2.0, "outer_atoms_move_out_from_slab_middle_A": {"Ho": -0.07}}, "structure": {"cell": {"a": 6.84, "b": 4.39, "c": 7.7}, "sites": [["Ho", "4c", 0.0294, 0.25, 0.181], ["Pt", "4c", 0.2714, 0.25, 0.8828], ["Al", "4c", 0.144, 0.25, 0.5634]], "relaxed_in": "r²SCAN", "starting_structure": "a calculated one from the Materials Project", "slab": {"atoms": 24, "thickness_A": 15.4, "surface_cell": {"a": 4.39, "b": 6.84, "gamma": 90.0}}}, "ground_state": {"method": "r²SCAN", "program": "our DFT code", "energy_above_hull_meV_per_atom": 0, "magnetic_order_without_4f_moments": "none"}, "notes_on_the_results": {"notes": ["The remaining notes are on the crystal's structure and ground state.", "Learned potentials relaxed some other structures of this formula and put them higher, and DFT didn't calculate them, so one may still be lower."]}, "run_times": {"this_property": ["The learned potential PET-OMat, first guess at the structure, which DFT may not use (12 atoms): 8 s on 4 vCPUs (Intel Xeon).", "The learned potential PET-OMat, screening and relaxations of candidate slabs, 3 runs (at most 112 atoms): from 40 s (1 face) to 4.0 min (13 faces) on 16 vCPUs (AMD EPYC), summing to 5.4 min.", "Our DFT code, r²SCAN relaxation in a fixed cell, 3 runs (cell with vacuum): from 23 s (24 atoms, 45 k-points, 4 steps) to 69 s (36 atoms, 36 k-points, 5 steps) on 16 vCPUs (AMD EPYC), summing to 2.2 min.", "Our DFT code, r²SCAN single point, 6 runs: from 17 s (12 atoms, 1,040 k-points) to 61 s (36 atoms, 78 k-points, cell with vacuum) on 16 vCPUs (AMD EPYC), summing to 3.3 min.", "Together these used 2.9 vCPU-hours.", "These runs were for 3 cuts of its faces together."]}}